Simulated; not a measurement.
{"formula": "KRuO4", "space_group": "I4_1/a", "property": "electronic permittivity and Born charges", "method": {"name": "HSE06 perturbation theory, with the ions held, on the structure from r²SCAN, in its magnetic order and averaged over that order's domains", "program": "dft", "known_error": "In our tests of HSE06 on 15 magnetic insulators, beside four in which it gave no value or didn't finish, the electronic permittivity was typically 6% from the measured one, and no crystal's mean error was much over 10%, except in two compounds of Eu, whose values were 20 and 51% too high, but no tested crystal had a moment on a 4d or 5d metal."}, "notes": ["The indices and the reflectance, at normal incidence, hold well below the gap and above the vibrations, and the polarisability is by Clausius and Mossotti's relation. A single permittivity is a mean over directions, and the single index and the reflectance follow from the mean electronic permittivity. The principal indices are listed lowest first, and the birefringence is their spread.", "Tensors have x along a and y in the plane of a and b, and a Born tensor is that of the atom at its site's listed position, with a row for each direction of the field.", "The structure's stability wasn't tested in HSE06.", "The remaining notes are on the crystal's structure and ground state.", "r²SCAN can choose the wrong magnetic order, or give one to a crystal that really has none."], "caution": "Some of these results are doubtful; see the notes after them.", "values": {"electronic_permittivity": 2.83, "refractive_index": 1.68, "principal_refractive_indices": [1.674, 1.674, 1.703], "birefringence": 0.029, "reflectance_below_the_gap": 0.065, "electronic_polarisability_Å3_per_formula_unit": 9.12, "electronic_permittivity_tensor": [[2.8, 0, 0], [0, 2.8, 0], [0, 0, 2.9]], "born_charges_e": [{"site": "K", "mean": 1.4, "tensor": [[1.45, -0.06, 0], [0.06, 1.45, 0], [0, 0, 1.3]]}, {"site": "Ru", "mean": 3.24, "tensor": [[2.91, 0.17, 0], [-0.17, 2.91, 0], [0, 0, 3.89]]}, {"site": "O", "mean": -1.16, "tensor": [[-0.83, 0.47, -0.41], [0.52, -1.35, 0.57], [-0.4, 0.69, -1.3]]}]}, "structure": {"origin_choice": 2, "cell": {"a": 5.652, "c": 12.607}, "sites": [["K", "4a", 0, 0.25, 0.125], ["Ru", "4b", 0, 0.25, 0.625], ["O", "16f", 0.1227, 0.0248, 0.6991]], "relaxed_in": "r²SCAN", "starting_structure": "a measured one from the Crystallography Open Database"}, "ground_state": {"method": "r²SCAN", "program": "dft", "energy_above_hull_meV_per_atom": 0, "magnetic_order": "antiferromagnetic"}, "notes_on_the_results": {"notes": ["Where the gap without exact exchange is narrow or closed, as it is here, HSE06's electronic permittivity can be far off.", "The remaining notes are on the crystal's structure and ground state.", "Without a U, the gap in r²SCAN of a compound with moments on an open d shell can be several times too narrow.", "The ground state leaves out spin–orbit coupling, which is strong on Ru, and can change or remove the moments, and with them the order and any gap."]}, "run_times": {"this_property": ["HSE06 single point (12 atoms, 36 k-points, spin-polarised): 38 s on 16 vCPUs (AMD EPYC).", "HSE06 DFPT permittivity and Born charges with their ground state (12 atoms, 36 k-points, further k-points of its own for the field's response, spin-polarised): 3.2 min on 32 vCPUs (AMD EPYC).", "Together these used 1.9 vCPU-hours."]}}